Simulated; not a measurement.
{"formula": "Ba3CaTa2O9", "space_group": "P-3m1", "property": "electric field gradients and quadrupole couplings", "method": {"name": "r²SCAN", "program": "dft", "known_error": "In our tests on 74 crystals, 83 quadrupole couplings of various elements lay typically 10% from the measured ones, and within 25% four times in five, though small ones can be far off."}, "notes": ["The gradients are for atoms at rest. Vzz is the tensor's principal value of largest size. A coupling is the size of eQVzz/h, for the isotope's tabulated quadrupole moment Q (Stone, IAEA, INDC(NDS)-0833, 2021). A site's number counts its element's sites in the structure's order.", "Spin–orbit coupling is left out, which can move the gradients at and beside Ta. In our tests it moved some heavy elements' by next to nothing, and Bi's in Bi₂Se₃ by over half.", "The remaining notes are on the crystal's structure and ground state.", "In a wide-gap oxide of Ti, V, Nb, Ta, Mo or W, the gap in r²SCAN is typically 0 to 15% below the measured edge of absorption, by our tests."], "structure": {"cell": {"a": 5.908, "c": 7.298}, "sites": [["Ba", "1a", 0, 0, 0], ["Ba", "2d", "1/3", "2/3", 0.3324], ["Ca", "1b", 0, 0, 0.5], ["Ta", "2d", "1/3", "2/3", 0.8316], ["O", "3e", 0.5, 0, 0], ["O", "6i", 0.1772, 0.8228, 0.687]], "relaxed_in": "r²SCAN", "starting_structure": "a calculated one from the Materials Project"}, "values": {"sites": {"Ba1": {"Vzz_1e21_V_per_m2": 0.082, "asymmetry": 0.0, "isotope": "137Ba", "quadrupole_coupling_size_MHz": 0.466, "highest_NQR_line_MHz": 0.233}, "Ba2": {"Vzz_1e21_V_per_m2": 0.82, "asymmetry": 0.0, "isotope": "137Ba", "quadrupole_coupling_size_MHz": 4.68, "highest_NQR_line_MHz": 2.34}, "Ca": {"Vzz_1e21_V_per_m2": -1.28, "asymmetry": 0.0, "isotope": "43Ca", "quadrupole_coupling_size_MHz": 1.27, "highest_NQR_line_MHz": 0.272}, "Ta": {"Vzz_1e21_V_per_m2": 4.75, "asymmetry": 0.0, "isotope": "181Ta", "quadrupole_coupling_size_MHz": 364, "highest_NQR_line_MHz": 78.0}, "O1": {"Vzz_1e21_V_per_m2": 2.12, "asymmetry": 0.09, "Vzz_axis": "at 23° to its shortest bond (to Ta)", "isotope": "17O", "quadrupole_coupling_size_MHz": 1.32, "highest_NQR_line_MHz": 0.394}, "O2": {"Vzz_1e21_V_per_m2": -1.36, "asymmetry": 0.06, "Vzz_axis": "towards a neighbouring Ta", "isotope": "17O", "quadrupole_coupling_size_MHz": 0.845, "highest_NQR_line_MHz": 0.253}}}, "ground_state": {"method": "r²SCAN", "program": "dft", "energy_above_hull_meV_per_atom": 0, "magnetic_order": "none"}, "notes_on_the_results": {"notes": ["By Löwdin's projections, O1's p orbital along the axis of Vzz holds 1.64 electrons, and the two across it 1.69 each on average; O2's p orbital along the axis of Vzz holds 1.65 electrons, and the two across it 1.65 each on average. These counts move charge from anions to cations, so they compare only between sites with like neighbours, and to about 0.03 electron. In our tests an imbalance of under 0.2 electron followed the gradient poorly."]}, "run_times": {"this_property": ["r²SCAN single point with electric field gradients (15 atoms, 240 k-points): 12 s on 4 vCPUs (AMD EPYC).", "r²SCAN single point (15 atoms, 240 k-points): 16 s on 4 vCPUs (AMD EPYC).", "Together these used 1.9 vCPU-minutes."]}}